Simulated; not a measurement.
{"formula": "PbS", "space_group": "Pm-3m", "property": "Seebeck coefficient against doping and temperature", "of": {"carriers": "holes"}, "method": {"name": "Boltzmann equation at a constant relaxation time, on r²SCAN's bands with spin–orbit coupling", "program": "The DFT code and BoltzTraP2 26.3.1", "known_error": "In our tests on six undoped semimetals at 300 K, it had the wrong sign in four, and missed the measured coefficients by 9 to 177 μV/K. In later tests with the DFT code on ScAs and WSi₂, whose bands overlap by over 1 eV, it had the right signs, and missed their small coefficients by up to 7 μV/K. Our only test on a doped crystal whose bands overlap by over 0.1 eV in r²SCAN was Cu₃SbSe₄, which is really a semiconductor, and there it missed measured coefficients by up to 340 μV/K."}, "notes": ["BoltzTraP2 interpolated the bands from 724 k-points that symmetry leaves distinct, and misses further points near the edges by about 9 meV.", "Each mass is that of one parabolic band with as many holes and the same conductivity or Seebeck coefficient. Those are of the holes alone, and count the undoped crystal's own among them.", "While one sign of carrier conducts, the coefficient depends on how the relaxation time changes with energy, and not on its length. The second set of values has scattering in proportion to the density of states, which in doped crystals missed measurements by more, nearly always falling short, and sometimes had the wrong sign. Among undoped semimetals it had the measured sign in CoSi, NbP, NbAs, TaAs and ScAs, but on r²SCAN's bands not in Fe₂VAl.", "Doping only moves the Fermi level in the static crystal's bands, which is crude at 10²¹ per cm³. Phonon drag and polarons are left out, and whether the crystal can be so doped or so heated isn't calculated."], "caution": "Some of these results are doubtful; see the notes after them.", "structure": {"cell": {"a": 3.637}, "sites": [["Pb", "1a", 0, 0, 0], ["S", "1b", 0.5, 0.5, 0.5]], "relaxed_in": "r²SCAN", "starting_structure": "a calculated one from the Materials Project"}, "values": {"net_doping_per_cm3": [1e+18, 1e+19, 1e+20, 1e+21], "seebeck_coefficient_microvolt_per_K": {"300 K": [45, 45, 45, 43], "600 K": [70, 70, 71, 73], "900 K": [81, 81, 83, 88]}, "seebeck_coefficient_with_scattering_by_density_of_states_microvolt_per_K": {"300 K": [-12, -12, -8, 3], "600 K": [-68, -68, -64, -24], "900 K": [-76, -76, -75, -55]}, "conductivity_over_relaxation_time_1e18_per_ohm_m_s": {"300 K": [130, 140, 140, 190], "600 K": [140, 140, 140, 190], "900 K": [140, 140, 150, 190]}, "undoped_seebeck_coefficient_microvolt_per_K": {"300 K": 45, "600 K": 70, "900 K": 81}, "undoped_seebeck_coefficient_with_scattering_by_density_of_states_microvolt_per_K": {"300 K": -12, "600 K": -69, "900 K": -76}, "undoped_conductivity_over_relaxation_time_1e18_per_ohm_m_s": {"300 K": 130, "600 K": 140, "900 K": 140}, "undoped_carriers_of_each_sign_per_cm3": {"300 K": 9.4e+20, "600 K": 9.8e+20, "900 K": 1e+21}, "fermi_level_below_the_valence_band_top_eV": {"300 K": [0.12, 0.12, 0.13, 0.18], "600 K": [0.1, 0.1, 0.11, 0.17], "900 K": [0.07, 0.07, 0.08, 0.15]}, "conductivity_mass_in_electron_masses": {"300 K": [0.39, 0.39, 0.39, 0.39], "600 K": [0.4, 0.4, 0.4, 0.4], "900 K": [0.42, 0.42, 0.42, 0.43]}, "seebeck_mass_in_electron_masses": {"300 K": [3.3, 3.3, 3.3, 3.5], "600 K": [3.3, 3.3, 3.3, 3.4], "900 K": [3.2, 3.2, 3.2, 3.2]}, "highest_power_factor_over_relaxation_time_1e10_W_per_m_K2_s": {"300 K": 36, "600 K": 100, "900 K": 150}, "doping_at_that_power_factor_per_cm3": {"300 K": 1e+21, "600 K": 1e+21, "900 K": 1e+21}, "seebeck_coefficient_at_that_power_factor_microvolt_per_K": {"300 K": 43, "600 K": 73, "900 K": 88}, "overlap_of_these_bands_eV": 1.39}, "ground_state": {"method": "r²SCAN", "program": "dft", "energy_above_hull_meV_per_atom": 265, "magnetic_order": "none"}, "notes_on_the_results": {"notes": ["The undoped crystal's own electrons and holes change the coefficient by 10 μV/K or more up to 10²¹ per cm³ at 300 K, up to 10²¹ at 600 K and up to 10²¹ at 900 K, and the second set's often at heavier doping and lower temperature too. Those values hang on the overlap, and on giving electrons and holes the same relaxation time. r²SCAN can close a real gap. HSE06 gives these bands no gap.", "The bands have an overlap of 1.39 eV, against an overlap of 0.31 eV without spin–orbit coupling. A narrow gap or an overlap can change much with the method, and these results with it.", "Within 0.3 eV of their top, the valence bands have maxima at a point near k = (0.17, 0.17, 0.17) (8 valleys) and at X (3 valleys, 0.07 eV lower). Here k is in the reciprocal axes of the conventional cell. Valleys with a barrier of under 15 meV between them count as one.", "If the real crystal has a gap, even HSE06 may leave it too narrow or closed, since the structure was relaxed without one, which can move the bonds that set it.", "The undoped values hang on the overlap, and the coefficient above all on the assumption that electrons and holes have the same relaxation time. At 300, 600 and 900 K the two sets disagree even in its sign, so the bands alone don't settle it.", "The highest power factor is sought among the dopings of 10¹⁷ to 10²¹ per cm³ that give the coefficient the carriers' own sign, and leave the Fermi level within 0.5 eV of the overlap. At 300, 600 and 900 K it is still rising at one of those limits. At 300, 600 and 900 K its coefficient is under 100 μV/K in size, so the carriers' own conduction of heat would leave a poor thermoelectric.", "The remaining notes are on the crystal's structure and ground state.", "The crystal lies 265 meV per atom above another structure of this formula, a measured one (COD 9013402) in space group Fm-3m.", "Spin–orbit coupling takes the ground state's density of states at the Fermi level from 0.18 to 0.35 per eV per atom."]}, "run_times": {"this_property": ["r²SCAN+SOC single point with band energies, 4 runs (2 atoms, 11×11×11 k-mesh): from 7 s (bands at 40 k-points) to 13 s (bands at 269 k-points) on 4 vCPUs (AMD EPYC), summing to 43 s.", "BoltzTraP2, band interpolation and Boltzmann transport (2 atoms, 6 bands, 724 irreducible k-points): 40 s on 4 vCPUs (AMD EPYC).", "BoltzTraP2, band interpolation and search for valleys (2 atoms, 6 bands, 724 irreducible k-points): 33 s on 4 vCPUs (AMD EPYC).", "Together these used 7.7 vCPU-minutes."]}}